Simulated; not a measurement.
{"material": "amorphous Sn₇₃Si₂₇ oxide", "family": "amorphous oxide semiconductors", "design": {"base": "Sn", "second": "Si", "second_percent": 27, "third": null, "third_percent": 0, "fourth": null, "fourth_percent": 0}, "nominal_atomic_percent": {"O": 66.67, "Si": 9.0, "Sn": 24.33}, "method": "One cell of this glass, which learned potentials quenched from the melt and DFT then relaxed. One cell's values scatter about the glass's. Springs kept the hot anions from pairing. So fast a quench leaves more disorder than a real glass has, and the composition may really crystallise or unmix. VASP then calculated the cells in r²SCAN+rVV10 at one k-point, without spin. A cell counts as relaxed if no force is over 0.15 eV/Å. A learned potential proposes how the ions follow a strain or a field, and directions in which it slides are pinned. That can leave one cell's modulus a fifth too high. The moduli are Voigt's averages, an upper bound. Neighbours are counted within 1.32 times the cation's usual distance to its three nearest anions, and their means are over the cations. The mean bond length averages each kind of bond's median. The formation energy is from the elements' crystals and molecules, whose runs had their own cutoff and k-meshes, with no correction. The electrons' responses are plain r²SCAN's. ε∞ is from our DFT code, by perturbation theory on a 3×3×3 mesh, with the cells as VASP had relaxed them. The ions' part of κ is VASP's, with Born charges from a finite field at one k-point. The spectrum is VASP's, of independent electrons on a 3×3×3 mesh, with the empty bands raised by HSE06's shift. Tauc's line is fitted where α is 30,000 to 200,000 per cm, and no gap is given where it ends well below the cells' lowest transitions. The index is at 633 nm, from our DFT code's ε∞, with that spectrum's dispersion.", "check_against_measurements": {"summary": "Against measurements on dense films and bulk glasses of oxides and oxynitrides, this method's mean error, and its root-mean-square error in a change, were: density 1% low and 5% (45 cases); Young's modulus 18% low and 21% (29 cases); index 1% high and 3% (34 cases); dielectric constant κ 3% low and 37% (76 cases); Tauc gap 13% low and 23% (31 cases, and 1 with no value). Over amorphous materials of all sorts, they were 1% high and 2% for 50 bond lengths, and 1% high and 13% for 53 coordination numbers. No formation energy or thermal conductivity was compared. Those cases had ε∞ from VASP's finite field at one k-point, so the index and κ with our DFT code's ε∞ haven't been compared with measurements.", "properties": {"density": {"bar": "met", "least_change_taken_as_resolved": "12%"}, "Young's modulus": {"bar": "missed, with an error in a change of 21% (23% among films), against a bar of 11% and 64% for predicting no change", "least_change_taken_as_resolved": "26%"}, "refractive index": {"bar": "missed, with an error in a change of 4.1% among films, against a bar of 3.5% and 19% for predicting no change", "least_change_taken_as_resolved": "7%"}, "dielectric constant κ": {"bar": "missed, with an error in a change of 37% (45% among films), against a bar of 15% and 90% for predicting no change", "least_change_taken_as_resolved": "57%"}, "mean bond length": {"bar": "missed, with an error in a change of 2.7% among films, against a bar of 2% and 22% for predicting no change", "least_change_taken_as_resolved": "4%"}, "mean coordination number": {"bar": "missed, with an error in a change of 13% (15% among films), against a bar of 10% and 69% for predicting no change", "least_change_taken_as_resolved": "17%"}}}, "atoms_in_the_cell": {"O": 66, "Si": 9, "Sn": 24}, "density_g_per_cm3": 4.808, "youngs_modulus_gpa": 92.675, "mean_coordination": 5.273, "mean_bond_length_angstrom": 1.977, "formation_energy_ev_per_atom": -1.999, "static_dielectric_constant": 9.766, "refractive_index": 1.845, "bulk_modulus_gpa": 79.779, "shear_modulus_gpa": 35.47, "electronic_dielectric_constant": 3.288, "hse06_gap_between_levels_at_gamma_ev": 2.967, "failures": [], "structure_from_the_learned_potential": {"cubic_cell_side_angstrom": 11.298, "positions_angstrom": {"O": [[1.298, 10.633, 4.012], [9.809, 10.819, 4.51], [6.72, 2.163, 3.298], [9.145, 2.084, 4.572], [3.835, 10.284, 4.256], [2.251, 4.763, 4.26], [2.641, 1.505, 0.391], [0.757, 10.634, 7.735], [4.949, 11.085, 7.95], [5.61, 5.954, 3.844], [5.507, 2.565, 7.81], [7.229, 0.847, 8.805], [9.207, 8.24, 11.172], [5.217, 0.817, 5.38], [1.427, 6.805, 6.454], [9.739, 6.067, 1.513], [10.998, 1.263, 9.065], [7.624, 8.57, 4.853], [6.938, 10.726, 3.591], [9.519, 10.746, 10.481], [2.821, 10.475, 1.61], [11.163, 3.58, 5.476], [7.032, 3.418, 9.418], [2.481, 1.876, 3.166], [2.477, 0.46, 6.056], [3.824, 7.092, 2.054], [6.731, 4.304, 1.3], [2.253, 9.1, 5.936], [10.857, 8.242, 8.848], [4.766, 7.606, 8.755], [10.582, 1.337, 6.523], [4.253, 5.635, 6.776], [11.187, 4.174, 2.651], [9.186, 0.607, 2.212], [9.746, 3.426, 10.629], [5.263, 8.501, 6.35], [7.848, 1.765, 0.257], [10.727, 6.36, 4.022], [4.848, 9.622, 11.15], [2.64, 2.04, 8.465], [0.241, 1.106, 0.227], [8.807, 3.325, 6.918], [2.776, 10.779, 10.0], [8.131, 5.948, 10.702], [10.717, 8.741, 5.652], [6.278, 4.018, 5.381], [8.65, 4.782, 3.568], [7.114, 10.593, 6.552], [1.259, 7.999, 3.085], [5.177, 1.548, 10.394], [7.387, 7.285, 1.631], [7.538, 10.148, 1.185], [8.455, 8.142, 7.478], [9.482, 10.62, 7.721], [9.463, 8.779, 2.679], [7.079, 5.82, 7.87], [0.115, 10.188, 1.776], [3.595, 2.805, 5.537], [5.065, 0.777, 1.899], [2.421, 8.265, 8.313], [2.24, 8.019, 11.081], [4.676, 3.731, 3.282], [3.451, 7.082, 4.613], [5.46, 8.561, 3.442], [0.011, 1.462, 3.261], [7.007, 9.513, 8.976]], "Si": [[4.634, 7.171, 3.44], [10.052, 5.311, 2.947], [8.595, 6.848, 0.649], [10.814, 0.321, 7.72], [6.166, 2.024, 9.264], [2.491, 10.486, 5.112], [6.54, 10.847, 8.094], [9.886, 2.686, 5.919], [9.811, 0.939, 3.679]], "Sn": [[2.56, 8.521, 1.602], [7.379, 8.829, 2.85], [4.566, 1.79, 3.723], [3.55, 8.854, 9.842], [1.34, 6.503, 4.501], [5.68, 10.1, 5.044], [7.932, 4.015, 11.128], [0.712, 8.645, 7.315], [8.856, 9.561, 6.006], [9.14, 9.089, 9.213], [4.272, 4.642, 5.081], [6.972, 4.014, 7.232], [9.557, 9.952, 1.015], [6.5, 7.662, 7.79], [3.907, 1.416, 7.016], [1.397, 0.596, 1.914], [6.765, 4.214, 3.269], [1.664, 1.146, 9.895], [4.163, 0.164, 0.186], [7.112, 0.749, 1.941], [9.724, 1.489, 10.735], [3.488, 7.463, 6.785], [11.116, 9.33, 3.706], [1.049, 3.166, 3.931]]}}, "structure_relaxed_by_dft": {"cubic_cell_side_angstrom": 11.282, "positions_angstrom": {"O": [[1.283, 10.625, 3.992], [9.788, 10.802, 4.496], [6.722, 2.161, 3.299], [9.129, 2.093, 4.568], [3.83, 10.298, 4.24], [2.25, 4.764, 4.253], [2.63, 1.501, 0.398], [0.761, 10.618, 7.733], [4.938, 11.058, 7.934], [5.606, 5.946, 3.839], [5.49, 2.556, 7.808], [7.226, 0.85, 8.788], [9.19, 8.234, 11.155], [5.216, 0.834, 5.382], [1.42, 6.796, 6.442], [9.742, 6.061, 1.494], [10.975, 1.266, 9.051], [7.63, 8.528, 4.844], [6.941, 10.712, 3.6], [9.497, 10.734, 10.462], [2.816, 10.46, 1.627], [11.164, 3.576, 5.473], [7.017, 3.415, 9.41], [2.482, 1.868, 3.16], [2.459, 0.474, 6.044], [3.822, 7.074, 2.04], [6.723, 4.296, 1.307], [2.242, 9.095, 5.908], [10.845, 8.239, 8.844], [4.784, 7.59, 8.767], [10.566, 1.331, 6.508], [4.247, 5.641, 6.759], [11.193, 4.176, 2.646], [9.172, 0.61, 2.204], [9.736, 3.429, 10.625], [5.255, 8.496, 6.34], [7.832, 1.759, 0.255], [10.707, 6.362, 4.015], [4.831, 9.587, 11.168], [2.648, 2.031, 8.478], [0.227, 1.107, 0.24], [8.8, 3.329, 6.918], [2.769, 10.752, 9.984], [8.115, 5.942, 10.676], [10.711, 8.734, 5.648], [6.27, 4.004, 5.38], [8.645, 4.767, 3.549], [7.107, 10.571, 6.541], [1.261, 7.986, 3.069], [5.178, 1.518, 10.392], [7.379, 7.271, 1.631], [7.515, 10.134, 1.182], [8.446, 8.126, 7.469], [9.468, 10.6, 7.71], [9.446, 8.762, 2.671], [7.071, 5.809, 7.824], [0.111, 10.164, 1.758], [3.57, 2.813, 5.546], [5.055, 0.765, 1.91], [2.435, 8.256, 8.293], [2.227, 8.003, 11.054], [4.666, 3.722, 3.273], [3.442, 7.089, 4.6], [5.449, 8.557, 3.436], [0.007, 1.47, 3.249], [6.996, 9.502, 8.974]], "Si": [[4.629, 7.162, 3.43], [10.045, 5.307, 2.932], [8.587, 6.841, 0.64], [10.798, 0.319, 7.707], [6.155, 2.017, 9.26], [2.478, 10.486, 5.094], [6.533, 10.829, 8.083], [9.877, 2.688, 5.916], [9.794, 0.944, 3.676]], "Sn": [[2.565, 8.503, 1.589], [7.368, 8.811, 2.852], [4.554, 1.781, 3.715], [3.559, 8.831, 9.827], [1.333, 6.5, 4.492], [5.664, 10.103, 5.04], [7.919, 4.012, 11.118], [0.716, 8.628, 7.31], [8.846, 9.542, 5.99], [9.124, 9.077, 9.203], [4.263, 4.632, 5.074], [6.964, 3.994, 7.229], [9.533, 9.949, 1.018], [6.493, 7.651, 7.778], [3.893, 1.42, 7.011], [1.383, 0.583, 1.919], [6.757, 4.206, 3.275], [1.659, 1.132, 9.888], [4.15, 0.152, 0.2], [7.1, 0.751, 1.941], [9.708, 1.49, 10.718], [3.48, 7.465, 6.751], [11.096, 9.305, 3.695], [1.06, 3.161, 3.927]]}}, "run_times": ["r²SCAN response to a field in our DFT code, 4 runs (99 to 102 atoms): 30 to 35 s each on one H100."]}